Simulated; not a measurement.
{"formula": "Cs2NaRhH6", "space_group": "P-3m1", "property": "Bader charges", "method": {"name": "r²SCAN, with Bader's analysis of the density", "program": "our DFT code", "known_error": "In our tests on over 100 crystals, our DFT code's and VASP's mean charges of an element differed by 0.01 e in the median, and by about 0.3 e at most, in perchlorates, where our DFT code's match a calculation with all the electrons."}, "notes": ["A Bader charge is not an oxidation state: in a salt it's usually smaller, and in an alloy it also counts how the atoms share the space.", "Our own script averages the atoms' charges, and gives any maximum of the density on a bond between two like atoms of a non-metal or metalloid to those atoms.", "The remaining notes are on the crystal's structure and ground state.", "The gap in r²SCAN is typically 20 to 30% too narrow, by our tests."], "structure": {"cell": {"a": 6.345, "c": 5.561}, "sites": [["Cs", "2d", "1/3", "2/3", 0.2931], ["Na", "1a", 0, 0, 0], ["Rh", "1b", 0, 0, 0.5], ["H", "6i", 0.1259, 0.8741, 0.6701]], "relaxed_in": "r²SCAN", "starting_structure": "a calculated one from the Alexandria database"}, "values": {"mean_charges_e": {"Cs": 0.8, "Na": 0.82, "Rh": 0.14, "H": -0.43}, "mean_basin_volumes_Å3": {"Cs": 42.4, "Na": 10.5, "Rh": 18.0, "H": 12.7}}, "ground_state": {"method": "r²SCAN", "program": "our DFT code", "energy_above_hull_meV_per_atom": 0, "magnetic_order": "none"}, "notes_on_the_results": {"notes": ["The basins leave out 2% of the cell, where the density is under 0.001 electrons per bohr³."]}, "run_times": {"this_property": ["Our DFT code, r²SCAN single point with Bader charges (10 atoms, 243 k-points): 11 s on 4 vCPUs (Intel Xeon)."]}}